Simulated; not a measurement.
{"formula": "Rb5SbO4Cl2", "space_group": "Amm2", "property": "orbital make-up of the electronic states", "method": {"name": "r²SCAN+rVV10, with Löwdin's projections of the states", "program": "our DFT code", "known_error": "In our tests on 61 crystals, our DFT code and VASP agreed within 0.05 eV on a centre and 1 point on a share nine times in ten, but another choice of orbitals often changes a share by 10 to 60% of itself, and typically moves a centre by 0.1 eV, or by 0.3 for an early metal's d and 0.7 for a metal's p."}, "notes": ["Our DFT code projects the states on free atoms' orbitals, made orthogonal by Löwdin's method, and our own script averages over energy, so counts and shares are approximate.", "A shell's centre is the mean energy of the middle 80% of its filled states, over all its element's atoms, and its marks are the means around their 10% and 90% points. Its count includes its share of the bonds, so a formally empty shell has one too.", "What a shell has below the lowest energy that is counted, as in the 2s bands of N, O and F, is left out, so its count can be short.", "Energies are from the valence-band top, and states are counted down to −12 eV, or −17 for Rb 4p and Sb 5s. A shell may have gaps between its marks, so its centre is a mean and needn't be a level. Weight in a distant band can pull a mark far out, and the centre too.", "The shares of the highest filled and the lowest empty state are means over any states that are degenerate with them. Those within 0.3 eV can differ, since a flatter band nearby can outweigh that state.", "These states are calculated without spin–orbit coupling, which would split Rb 4p and Sb 5p.", "The remaining notes are on the crystal's structure and ground state.", "The gap in r²SCAN+rVV10 is typically 20 to 30% too narrow, by our tests."], "caution": "Some of these results are doubtful; see the notes after them.", "values": {"filled_shells": {"Rb 4p": {"electrons_per_atom": 6.0, "centre_eV": -9.1, "lower_mark_eV": -9.5, "upper_mark_eV": -8.7}, "Sb 5s": {"electrons_per_atom": 0.7, "centre_eV": -6.04, "lower_mark_eV": -6.3, "upper_mark_eV": -6.0}, "Sb 5p": {"electrons_per_atom": 1.2, "centre_eV": -2.69, "lower_mark_eV": -2.8, "upper_mark_eV": -2.3}, "O 2p": {"electrons_per_atom": 5.2, "centre_eV": -1.0, "lower_mark_eV": -3.4, "upper_mark_eV": -0.2}, "Cl 3p": {"electrons_per_atom": 5.8, "centre_eV": -1.02, "lower_mark_eV": -1.5, "upper_mark_eV": -0.4}}, "shares_within_0.3_eV_of_the_valence_band_top_percent": {"O 2p": 82, "Cl 3p": 15, "the rest": 3}, "shares_within_0.3_eV_of_the_conduction_band_bottom_percent": {"O 2p": 20, "Sb 5s": 12, "Cl 3p": 1, "the rest": 67}, "shares_of_the_highest_filled_state_percent": {"O 2p": 97, "the rest": 3}, "shares_of_the_lowest_empty_state_percent": {"O 2p": 17, "Sb 5s": 10, "the rest": 73}}, "structure": {"cell": {"a": 8.717, "b": 10.41, "c": 6.778}, "sites": [["Rb", "2a", 0, 0, 0], ["Rb", "8f", 0.2922, 0.1786, 0.3806], ["Sb", "2b", 0.5, 0, 0.887], ["O", "4c", 0.326, 0, 0.0539], ["O", "4e", 0.5, 0.1453, 0.7187], ["Cl", "4d", 0, 0.1955, 0.6488]], "relaxed_in": "r²SCAN+rVV10", "starting_structure": "a calculated one from the Alexandria database"}, "ground_state": {"method": "r²SCAN+rVV10", "program": "our DFT code", "energy_above_hull_meV_per_atom": 48, "magnetic_order": "none"}, "notes_on_the_results": {"notes": ["The highest energy at which Rb 4p holds most of the states is −8.61 eV, and the next band begins 2.45 eV above that.", "The rest of the states lies in shells that aren't named, such as most elements' outer s, or in no orbital, as between the atoms. At the conduction-band bottom it is so large that the named shells are a poor description. Most metals' empty p shells aren't projected on, so their neighbours' counts and shares take in part of that weight."]}, "run_times": {"this_property": ["Our DFT code, r²SCAN+rVV10 single point with density of states (12 atoms, 75 k-points, 700-point k-mesh for the density of states): 65 s on 16 vCPUs (Intel Xeon)."]}}